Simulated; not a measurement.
{"formula": "Au6Zn5Sn", "space_group": "P2/m", "property": "optical response and colour of a metal", "method": {"name": "r²SCAN", "program": "dft", "known_error": "In our tests on 21 metals, its reflectance near 633 nm missed the measured one by 4 percentage points in the median, but by 19 to 28 in copper, TiN and AuAl₂, and in an earlier test by 38 in VN."}, "notes": ["The spectrum is that of independent particles, without local fields or spin–orbit coupling. The free electrons' damping isn't calculated, but taken as 0.1 eV. The transitions between bands are smeared by 0.1 eV, and their lifetimes, which would smooth peaks and dips, are left out.", "A reflectance is a flat surface's at normal incidence, and the colour is that of its mirror reflection in daylight. They and ε are means over polarisations. The film is free-standing and has that mean ε, and the sunlight is AM1.5G. The sphere is far smaller than the wavelength, and a value for a range is a mean over photon energy.", "r²SCAN puts the filled d bands of Au too high, so any transitions from them begin too low, in a true metal by some tenths of an eV.", "The lowest plasmon is taken as the first energy at which ε₁ rises through zero with an ε₂ under 2, or under 5 if that zero is sharp. The strongest peak of energy loss can lie far higher. Over 8 eV ε₁ often grazes zero, so the plasmon can be many eV wide, and another zero could have counted. Its energy hasn't been tested against measurement."], "values": {"unscreened_plasma_energy_of_free_electrons_eV": 7.27, "least_unscreened_plasma_energy_over_polarisations_eV": 6.99, "polarisation_of_plasmon_and_onset": "none, as they are those of the mean ε", "lowest_plasmon_eV": 11.25, "interband_onset_eV": null, "reflectance_percent": {"450 nm": 73, "550 nm": 75, "633 nm": 77, "650 nm": 77}, "permittivity_at_633_nm": {"ε1": -20, "ε2": 17}, "interband_ε2": {"0.5 eV": 136, "0.75 eV": 82, "1 eV": 48, "1.25 eV": 29, "1.5 eV": 20, "2 eV": 16, "3 eV": 8.3, "5 eV": 3.7}, "plasmonic_quality_−ε1/ε2_at_633_nm": 1.2, "colour_CIELAB": {"L*": 89, "a*": 1, "b*": 1, "C*": 2}, "sunlight_absorbed_by_an_opaque_piece_percent": 19, "daylight_through_a_10_nm_film_percent": 22, "width_of_hyperbolic_range_eV": 0.0, "absorption_of_a_small_sphere_in_water_um2_per_um3": {"400 to 700 nm": 12, "700 to 1350 nm": 2.0}, "mean_interband_ε2_from_800_to_2500_nm": 57}, "structure": {"cell": {"a": 4.497, "b": 6.644, "c": 6.814, "beta": 100.89}, "sites": [["Au", "2i", 0, 0.2301, 0], ["Au", "4o", 0.2965, 0.2376, 0.6482], ["Zn", "1d", 0.5, 0, 0], ["Zn", "2m", 0.1986, 0, 0.3243], ["Zn", "2n", 0.1874, 0.5, 0.3411], ["Sn", "1e", 0.5, 0.5, 0]], "relaxed_in": "r²SCAN", "starting_structure": "a calculated one from the Alexandria database"}, "ground_state": {"method": "r²SCAN", "program": "dft", "energy_above_hull_meV_per_atom": 81, "magnetic_order": "none"}, "notes_on_the_results": {"notes": ["The free electrons' plasma energy is 7.27 eV (7.6 at 7° from a, 7.2 nearly perpendicular to the ab plane and 7.0 along b). With the transitions between bands, the lowest plasmon lies at 11.25 eV, where the mean ε₁ rises through zero and ε₂, with the free electrons' part, is 1.9.", "The mean ε₂ of the transitions between bands is already over 1 at 0.3 eV, the lowest energy that is looked at, so no onset is given. A clear window, in which it stays under 1 just above the plasmon, is looked for only where the plasmon lies under 5 eV.", "At 633 nm, by axis, ε is −24 + 15i at 45° from a, −24 + 16i along b and −12 + 18i at 34° from c. Depending on the polarisation, the reflectance runs from 68 to 82%, a contrast of 14 points.", "Between 0.5 and 5 eV, a small sphere of it in water absorbs with its most prominent peak at 4.58 eV, where its cross-section for each volume is 130 μm² per μm³ and ε is −2.8 + 3.2i for the polarisation that absorbs most. The sphere's plasmon needs ε₁ near −3.5 and a small ε₂."]}, "run_times": {"this_property": ["r²SCAN single point with independent-particle optics (12 atoms, 320 k-points, 160-point k-mesh for the optics, 156 bands, k·p interpolation between the k-points): 49 s on 16 vCPUs (AMD EPYC)."]}}